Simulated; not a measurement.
{"material": "In₀.₁₂₅Al₀.₈₇₅N/Al₀.₃₁₂₅Ga₀.₆₈₇₅N on GaN(0001)", "family": "junctions of wurtzite nitrides and oxides", "design": {"substrate": "GaN", "face": "0001", "first": "In0.125Al0.875N", "second": "Al0.3125Ga0.6875N"}, "junction": "In₀.₁₂₅Al₀.₈₇₅N/Al₀.₃₁₂₅Ga₀.₆₈₇₅N on GaN(0001)", "substrate": "GaN", "face": "0001", "method": "VASP. Each layer is strained to the substrate's lattice and relaxed in r²SCAN+rVV10. Its band edges are HSE06's, plus the shift that spin–orbit coupling gives the valence edge in r²SCAN. A superlattice of the two, relaxed in r²SCAN, lines them up. An alloy's conduction edge is the centre of its lowest unfolded valley.", "check_against_measurements": {"summary": "Against ten measured wurtzite junctions, all with GaN or ZnO as one side, changes in the barrier for holes were worse than predicting none. That comes from ScAlN on GaN, which missed a second-hand value (Jin et al., 2020, as quoted by Lonergan et al., 2026) by 0.79 eV. Our DFT code gives the same barrier within 0.01, and the cause is unchecked. Scandium was left out of these rules after that was seen. The other nine missed by 0.07 on average, where their measured barriers average only 0.11 and none is over 0.25, so they miss the bar too. Of four barriers for electrons, two came out at about half the measured value, and one at over twice it. Larger barriers are unchecked, and the gaps weren't scored.", "properties": {"barrier for electrons": {"bar": "missed, with only four measured junctions against the six needed, which were 0.18 eV off on barriers that average 0.33", "least_change_taken_as_resolved": "0.35 eV"}, "barrier for holes": {"bar": "missed, with an error in a change of 0.25 eV, or 0.09 without one junction with scandium, where predicting no change has 0.17 and the bar is half of that", "least_change_taken_as_resolved": "0.35 eV"}}, "failed": {"barrier for holes, counting one junction with scandium, which was then left out of the family": "an error in a change of 0.25 eV, against a bar of 0.09 and 0.17 for predicting no change"}}, "limits": "The atoms are at rest and the interfaces abrupt. Each layer is taken as coherent and uniform, whether or not it could be grown so. This method's gaps are mostly too small, by up to about 0.3 eV in cubic III–V compounds, 0.5 in cubic II–VI ones and 0.9 in ZnO, so it can close a narrow gap that is really open. On this polar face the layers' polarisation gives them fields. The barriers are the steps at the interfaces, without those. An alloy's small cell can split its top valence bands without any strain, which lifts its valence edge. The small cell also mixes the valleys, so the conduction edge can lie 0.3 eV above the cell's lowest level, and is then uncertain by about 0.1. The line-up is the mean over two cuts of the alloy's cell, of which the first is shown.", "definition": "A barrier is the step in energy that a carrier meets in passing from the first layer into the second, as the mean of the superlattice's two interfaces. For electrons it is the second layer's conduction edge less the first's, and for holes the first layer's valence edge less the second's.", "barriers_eV": {"HSE06": {"electrons": -0.314, "holes": -0.227}, "HSE06 with spin–orbit coupling": {"electrons": -0.314, "holes": -0.228}}, "alignment_as_calculated": "of type I, with both carriers in the second layer, though its smaller barrier is near enough to zero for the method's error to change the type", "fields_along_0001_in_the_superlattices_layers_MV_per_cm": [2.6, -2.0], "first_layer": {"material": "In0.125Al0.875N", "cell": "one special quasirandom structure of 32 atoms", "unstrained_a_by_Vegards_law_A": 3.157, "mean_strain_in_plane_percent": 0.79, "strain_along_growth_axis_percent": -0.35, "mean_tensile_stress_in_plane_GPa": 3.5, "mean_bond_lengths_A": {"Al–N": 1.909, "In–N": 2.1}, "band_gap_eV": {"HSE06": 4.338, "HSE06 with spin–orbit coupling": 4.338}, "HSE06_valleys_above_conduction_edge_eV": {"Γ": [0.0], "U": [1.48, 1.49, 1.48], "K": [1.84], "M": [2.26, 2.24, 2.26]}, "r2SCAN_splitting_of_top_two_valence_bands_by_strain_and_the_cells_low_symmetry_eV": 0.122, "structure_before_relaxing": {"cell_A": [[6.364, 0.0, 0.0], [-3.182, 5.511, 0.0], [0.0, 0.0, 10.078]], "symbols": ["In", "N", "Al", "N", "Al", "N", "Al", "N", "Al", "N", "In", "N", "Al", "N", "Al", "N", "Al", "N", "Al", "N", "Al", "N", "Al", "N", "Al", "N", "Al", "N", "Al", "N", "Al", "N"], "positions_A": [[0.0, 1.837, 1.26], [0.0, 1.837, 3.149], [1.591, 0.919, 3.779], [1.591, 0.919, 0.63], [0.0, 1.837, 6.299], [0.0, 1.837, 8.189], [1.591, 0.919, 8.818], [1.591, 0.919, 5.669], [-1.591, 4.593, 1.26], [-1.591, 4.593, 3.149], [0.0, 3.674, 3.779], [0.0, 3.674, 0.63], [-1.591, 4.593, 6.299], [-1.591, 4.593, 8.189], [0.0, 3.674, 8.818], [0.0, 3.674, 5.669], [3.182, 1.837, 1.26], [3.182, 1.837, 3.149], [4.773, 0.919, 3.779], [4.773, 0.919, 0.63], [3.182, 1.837, 6.299], [3.182, 1.837, 8.189], [4.773, 0.919, 8.818], [4.773, 0.919, 5.669], [1.591, 4.593, 1.26], [1.591, 4.593, 3.149], [3.182, 3.674, 3.779], [3.182, 3.674, 0.63], [1.591, 4.593, 6.299], [1.591, 4.593, 8.189], [3.182, 3.674, 8.818], [3.182, 3.674, 5.669]]}, "structure_after_relaxing": {"cell_A": [[6.364, 0.0, 0.0], [-3.182, 5.511, 0.0], [0.0, 0.0, 10.091]], "symbols": ["In", "N", "Al", "N", "Al", "N", "Al", "N", "Al", "N", "In", "N", "Al", "N", "Al", "N", "Al", "N", "Al", "N", "Al", "N", "Al", "N", "Al", "N", "Al", "N", "Al", "N", "Al", "N"], "positions_A": [[-0.0, 1.823, 1.212], [-0.0, 1.698, 3.331], [1.598, 0.904, 3.81], [1.73, 0.857, 0.556], [-0.0, 1.807, 6.335], [-0.0, 1.82, 8.252], [1.617, 0.911, 8.773], [1.601, 0.899, 5.729], [-1.598, 4.612, 1.183], [-1.717, 4.679, 3.086], [0.0, 3.72, 3.814], [0.0, 3.822, 0.577], [-1.614, 4.589, 6.344], [-1.616, 4.591, 8.229], [0.0, 3.694, 8.759], [-0.0, 3.671, 5.941], [3.182, 1.826, 1.23], [3.182, 1.835, 3.18], [4.766, 0.904, 3.81], [4.634, 0.857, 0.556], [3.182, 1.84, 6.282], [3.182, 1.85, 8.177], [4.747, 0.911, 8.773], [4.763, 0.899, 5.729], [1.598, 4.612, 1.183], [1.717, 4.679, 3.086], [3.182, 3.693, 3.738], [3.182, 3.661, 0.63], [1.614, 4.589, 6.344], [1.616, 4.591, 8.229], [3.182, 3.663, 8.812], [3.182, 3.676, 5.674]]}}, "second_layer": {"material": "Al0.3125Ga0.6875N", "cell": "one special quasirandom structure of 32 atoms", "unstrained_a_by_Vegards_law_A": 3.157, "mean_strain_in_plane_percent": 0.79, "strain_along_growth_axis_percent": -0.25, "mean_tensile_stress_in_plane_GPa": 3.8, "mean_bond_lengths_A": {"Al–N": 1.904, "Ga–N": 1.953}, "band_gap_eV": {"HSE06": 3.796, "HSE06 with spin–orbit coupling": 3.795}, "HSE06_valleys_above_conduction_edge_eV": {"Γ": [0.0], "U": [1.82, 1.82, 1.81], "K": [2.54], "M": [2.58, 2.58, 2.59]}, "r2SCAN_splitting_of_top_two_valence_bands_by_strain_and_the_cells_low_symmetry_eV": 0.028, "structure_before_relaxing": {"cell_A": [[6.364, 0.0, 0.0], [-3.182, 5.511, 0.0], [0.0, 0.0, 10.182]], "symbols": ["Al", "N", "Ga", "N", "Al", "N", "Ga", "N", "Al", "N", "Ga", "N", "Ga", "N", "Ga", "N", "Ga", "N", "Al", "N", "Ga", "N", "Ga", "N", "Al", "N", "Ga", "N", "Ga", "N", "Ga", "N"], "positions_A": [[0.0, 1.837, 1.273], [0.0, 1.837, 3.182], [1.591, 0.919, 3.818], [1.591, 0.919, 0.636], [0.0, 1.837, 6.364], [0.0, 1.837, 8.273], [1.591, 0.919, 8.909], [1.591, 0.919, 5.727], [-1.591, 4.593, 1.273], [-1.591, 4.593, 3.182], [0.0, 3.674, 3.818], [0.0, 3.674, 0.636], [-1.591, 4.593, 6.364], [-1.591, 4.593, 8.273], [0.0, 3.674, 8.909], [0.0, 3.674, 5.727], [3.182, 1.837, 1.273], [3.182, 1.837, 3.182], [4.773, 0.919, 3.818], [4.773, 0.919, 0.636], [3.182, 1.837, 6.364], [3.182, 1.837, 8.273], [4.773, 0.919, 8.909], [4.773, 0.919, 5.727], [1.591, 4.593, 1.273], [1.591, 4.593, 3.182], [3.182, 3.674, 3.818], [3.182, 3.674, 0.636], [1.591, 4.593, 6.364], [1.591, 4.593, 8.273], [3.182, 3.674, 8.909], [3.182, 3.674, 5.727]]}, "structure_after_relaxing": {"cell_A": [[6.364, 0.0, 0.0], [-3.182, 5.511, 0.0], [0.0, 0.0, 10.204]], "symbols": ["Al", "N", "Ga", "N", "Al", "N", "Ga", "N", "Al", "N", "Ga", "N", "Ga", "N", "Ga", "N", "Ga", "N", "Al", "N", "Ga", "N", "Ga", "N", "Al", "N", "Ga", "N", "Ga", "N", "Ga", "N"], "positions_A": [[-0.003, 1.836, 1.273], [-0.037, 1.817, 3.164], [1.582, 0.918, 3.806], [1.553, 0.902, 0.685], [-0.005, 1.835, 6.351], [-0.003, 1.839, 8.25], [1.581, 0.923, 8.928], [1.556, 0.937, 5.763], [-1.589, 4.593, 1.259], [-1.589, 4.595, 3.149], [-0.0, 3.672, 3.796], [0.002, 3.67, 0.707], [-1.587, 4.592, 6.366], [-1.588, 4.591, 8.317], [0.002, 3.665, 8.939], [0.001, 3.634, 5.753], [3.185, 1.833, 1.273], [3.216, 1.814, 3.225], [4.781, 0.917, 3.802], [4.812, 0.899, 0.68], [3.189, 1.832, 6.354], [3.184, 1.836, 8.313], [4.782, 0.921, 8.93], [4.812, 0.937, 5.706], [1.589, 4.596, 1.271], [1.587, 4.636, 3.169], [3.181, 3.681, 3.795], [3.179, 3.713, 0.695], [1.589, 4.599, 6.356], [1.588, 4.593, 8.307], [3.18, 3.676, 8.939], [3.183, 3.677, 5.742]]}}, "superlattice_before_relaxing": {"cell_A": [[6.364, 0.0, 0.0], [-3.182, 5.511, 0.0], [0.0, 0.0, 30.443]], "symbols": ["In", "N", "Al", "N", "Al", "N", "Al", "N", "Al", "N", "In", "N", "Al", "N", "Al", "N", "Al", "N", "Al", "N", "Al", "N", "Al", "N", "Al", "N", "Al", "N", "Al", "N", "Al", "N", "In", "N", "Al", "N", "Al", "N", "In", "N", "Al", "N", "Al", "N", "Al", "N", "Al", "N", "Al", "N", "Ga", "N", "Al", "N", "Ga", "N", "Al", "N", "Ga", "N", "Ga", "N", "Ga", "N", "Ga", "N", "Al", "N", "Ga", "N", "Ga", "N", "Al", "N", "Ga", "N", "Ga", "N", "Ga", "N", "Al", "N", "Ga", "N", "Al", "N", "Ga", "N", "Ga", "N", "Al", "N", "Al", "N", "Ga", "N"], "positions_A": [[-0.0, 1.823, 1.212], [-0.0, 1.698, 3.331], [1.598, 0.904, 3.81], [1.73, 0.857, 0.556], [-0.0, 1.807, 6.335], [-0.0, 1.82, 8.252], [1.617, 0.911, 8.773], [1.601, 0.899, 5.729], [-1.598, 4.612, 1.183], [-1.717, 4.679, 3.086], [-0.0, 3.72, 3.814], [-0.0, 3.822, 0.577], [-1.614, 4.589, 6.344], [-1.616, 4.591, 8.229], [-0.0, 3.694, 8.759], [-0.0, 3.671, 5.941], [3.182, 1.826, 1.23], [3.182, 1.835, 3.18], [4.766, 0.904, 3.81], [4.634, 0.857, 0.556], [3.182, 1.84, 6.282], [3.182, 1.85, 8.177], [4.747, 0.911, 8.773], [4.763, 0.899, 5.729], [1.598, 4.612, 1.183], [1.717, 4.679, 3.086], [3.182, 3.693, 3.738], [3.182, 3.661, 0.63], [1.614, 4.589, 6.344], [1.616, 4.591, 8.229], [3.182, 3.663, 8.812], [3.182, 3.676, 5.674], [-0.0, 1.823, 11.303], [-0.0, 1.698, 13.422], [1.598, 0.904, 13.901], [1.73, 0.857, 10.647], [-1.598, 4.612, 11.274], [-1.717, 4.679, 13.177], [-0.0, 3.72, 13.905], [-0.0, 3.822, 10.668], [3.182, 1.826, 11.321], [3.182, 1.835, 13.271], [4.766, 0.904, 13.901], [4.634, 0.857, 10.647], [1.598, 4.612, 11.274], [1.717, 4.679, 13.177], [3.182, 3.693, 13.83], [3.182, 3.661, 10.722], [-0.003, 1.836, 16.409], [-0.037, 1.817, 18.301], [1.582, 0.918, 18.943], [1.553, 0.902, 15.822], [-0.005, 1.835, 21.487], [-0.003, 1.839, 23.386], [1.581, 0.923, 24.065], [1.556, 0.937, 20.899], [-1.589, 4.593, 16.396], [-1.589, 4.595, 18.286], [-0.0, 3.672, 18.932], [0.002, 3.67, 15.844], [-1.587, 4.592, 21.502], [-1.588, 4.591, 23.453], [0.002, 3.665, 24.076], [0.001, 3.634, 20.89], [3.185, 1.833, 16.409], [3.216, 1.814, 18.361], [4.781, 0.917, 18.939], [4.812, 0.899, 15.817], [3.189, 1.832, 21.49], [3.184, 1.836, 23.449], [4.782, 0.921, 24.067], [4.812, 0.937, 20.843], [1.589, 4.596, 16.407], [1.587, 4.636, 18.306], [3.181, 3.681, 18.931], [3.179, 3.713, 15.832], [1.589, 4.599, 21.492], [1.588, 4.593, 23.443], [3.18, 3.676, 24.076], [3.183, 3.677, 20.878], [-0.003, 1.836, 26.613], [-0.037, 1.817, 28.505], [1.582, 0.918, 29.147], [1.553, 0.902, 26.026], [-1.589, 4.593, 26.6], [-1.589, 4.595, 28.49], [-0.0, 3.672, 29.136], [0.002, 3.67, 26.048], [3.185, 1.833, 26.613], [3.216, 1.814, 28.565], [4.781, 0.917, 29.143], [4.812, 0.899, 26.021], [1.589, 4.596, 26.612], [1.587, 4.636, 28.51], [3.181, 3.681, 29.135], [3.179, 3.713, 26.036]]}, "superlattice_after_relaxing": {"cell_A": [[6.364, 0.0, 0.0], [-3.182, 5.511, 0.0], [0.0, 0.0, 30.443]], "symbols": ["In", "N", "Al", "N", "Al", "N", "Al", "N", "Al", "N", "In", "N", "Al", "N", "Al", "N", "Al", "N", "Al", "N", "Al", "N", "Al", "N", "Al", "N", "Al", "N", "Al", "N", "Al", "N", "In", "N", "Al", "N", "Al", "N", "In", "N", "Al", "N", "Al", "N", "Al", "N", "Al", "N", "Al", "N", "Ga", "N", "Al", "N", "Ga", "N", "Al", "N", "Ga", "N", "Ga", "N", "Ga", "N", "Ga", "N", "Al", "N", "Ga", "N", "Ga", "N", "Al", "N", "Ga", "N", "Ga", "N", "Ga", "N", "Al", "N", "Ga", "N", "Al", "N", "Ga", "N", "Ga", "N", "Al", "N", "Al", "N", "Ga", "N"], "positions_A": [[-0.009, 1.822, 1.232], [-0.001, 1.702, 3.345], [1.599, 0.91, 3.823], [1.724, 0.856, 0.597], [0.001, 1.811, 6.342], [0.0, 1.823, 8.251], [1.617, 0.914, 8.775], [1.602, 0.904, 5.733], [-1.604, 4.617, 1.22], [-1.718, 4.683, 3.109], [0.003, 3.724, 3.825], [-0.002, 3.831, 0.635], [-1.614, 4.593, 6.349], [-1.617, 4.594, 8.226], [-0.0, 3.698, 8.759], [0.0, 3.675, 5.945], [3.188, 1.827, 1.236], [3.186, 1.838, 3.185], [4.767, 0.91, 3.828], [4.637, 0.856, 0.538], [3.182, 1.844, 6.291], [3.182, 1.853, 8.179], [4.747, 0.914, 8.775], [4.762, 0.903, 5.737], [1.6, 4.625, 1.209], [1.72, 4.689, 3.101], [3.182, 3.697, 3.754], [3.181, 3.673, 0.668], [1.614, 4.593, 6.352], [1.617, 4.594, 8.228], [3.183, 3.667, 8.813], [3.181, 3.678, 5.68], [0.001, 1.826, 11.295], [0.001, 1.702, 13.404], [1.597, 0.903, 13.886], [1.731, 0.858, 10.642], [-1.597, 4.613, 11.27], [-1.715, 4.677, 13.165], [0.003, 3.722, 13.9], [0.0, 3.825, 10.659], [3.182, 1.828, 11.318], [3.183, 1.837, 13.262], [4.769, 0.902, 13.882], [4.633, 0.859, 10.642], [1.598, 4.613, 11.267], [1.719, 4.677, 13.161], [3.182, 3.695, 13.824], [3.183, 3.663, 10.714], [-0.003, 1.799, 16.406], [-0.036, 1.789, 18.304], [1.583, 0.911, 18.948], [1.571, 0.876, 15.793], [-0.005, 1.832, 21.481], [-0.004, 1.839, 23.38], [1.577, 0.923, 24.057], [1.557, 0.934, 20.904], [-1.606, 4.588, 16.432], [-1.606, 4.589, 18.312], [-0.0, 3.656, 18.907], [0.003, 3.667, 16.02], [-1.582, 4.587, 21.494], [-1.586, 4.592, 23.448], [0.001, 3.663, 24.067], [0.0, 3.626, 20.878], [3.186, 1.829, 16.392], [3.217, 1.808, 18.355], [4.781, 0.909, 18.945], [4.795, 0.873, 15.786], [3.189, 1.824, 21.494], [3.183, 1.833, 23.453], [4.784, 0.921, 24.059], [4.809, 0.934, 20.847], [1.607, 4.591, 16.44], [1.604, 4.63, 18.331], [3.18, 3.666, 18.953], [3.181, 3.711, 15.759], [1.583, 4.593, 21.484], [1.584, 4.594, 23.438], [3.179, 3.679, 24.054], [3.182, 3.668, 20.895], [-0.004, 1.842, 26.617], [-0.037, 1.826, 28.528], [1.61, 0.915, 29.103], [1.547, 0.907, 26.022], [-1.594, 4.594, 26.576], [-1.599, 4.593, 28.462], [-0.001, 3.705, 29.116], [0.001, 3.671, 26.042], [3.183, 1.846, 26.578], [3.216, 1.834, 28.519], [4.753, 0.912, 29.102], [4.815, 0.904, 26.017], [1.592, 4.597, 26.587], [1.596, 4.634, 28.481], [3.18, 3.681, 29.132], [3.178, 3.721, 26.01]]}, "run_times": ["r²SCAN+rVV10 relaxation of a strained layer in VASP, 2 runs (32 atoms): 610 to 1,568 s each on 16 vCPUs (AMD EPYC).", "r²SCAN and HSE06 levels of a strained layer in VASP, 2 runs (32 atoms): 1,230 to 1,461 s each on 16 vCPUs (AMD EPYC).", "r²SCAN levels of a strained layer, without and with spin–orbit coupling, in VASP, 2 runs (32 atoms): 455 to 554 s each on 16 vCPUs (AMD EPYC).", "r²SCAN relaxation of the superlattice in VASP, 2 runs (96 atoms): 2,216 to 2,661 s each on 60 vCPUs (AMD EPYC)."]}